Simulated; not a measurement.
{"formula": "LaRuAsO", "space_group": "P4/nmm", "property": "optical response and colour of a metal", "method": {"name": "r²SCAN", "program": "dft", "known_error": "In our tests on 21 metals, its reflectance near 633 nm missed the measured one by 4 percentage points in the median, but by 19 to 28 in copper, TiN and AuAl₂, and in an earlier test by 38 in VN."}, "notes": ["The spectrum is that of independent particles, without local fields or spin–orbit coupling. The free electrons' damping isn't calculated, but taken as 0.1 eV. The transitions between bands are smeared by 0.1 eV, and their lifetimes, which would smooth peaks and dips, are left out.", "A reflectance is a flat surface's at normal incidence, and the colour is that of its mirror reflection in daylight. They and ε are means over polarisations. The film is free-standing and has that mean ε, and the sunlight is AM1.5G. The sphere is far smaller than the wavelength, and a value for a range is a mean over photon energy. The dip is the lowest clear local minimum from 390 to 750 nm, and its place is only rough.", "r²SCAN misplaces the f levels of La, so the transitions from or to them are unreliable.", "The lowest plasmon is taken as the first energy at which ε₁ rises through zero with an ε₂ under 2, or under 5 if that zero is sharp. The strongest peak of energy loss can lie far higher. Over 8 eV ε₁ often grazes zero, so the plasmon can be many eV wide, and another zero could have counted. Its energy hasn't been tested against measurement."], "caution": "The crystal's structure or ground state is in some doubt; see the notes after the results.", "values": {"unscreened_plasma_energy_of_free_electrons_eV": 2.53, "least_unscreened_plasma_energy_over_polarisations_eV": 0.27, "polarisation_of_plasmon_and_onset": "across c", "lowest_plasmon_eV": 13.07, "interband_onset_eV": null, "reflectance_percent": {"450 nm": 36, "550 nm": 42, "633 nm": 50, "650 nm": 48}, "permittivity_at_633_nm": {"ε1": 13, "ε2": 22}, "dip_in_reflectance": {"wavelength_nm": 470, "reflectance_percent": 32}, "interband_ε2": {"0.5 eV": 1.8, "0.75 eV": 4.4, "1 eV": 4.1, "1.25 eV": 4.5, "1.5 eV": 4.5, "2 eV": 22, "3 eV": 10, "5 eV": 5.5}, "colour_CIELAB": {"L*": 72, "a*": 5, "b*": 9, "C*": 10}, "sunlight_absorbed_by_an_opaque_piece_percent": 61, "daylight_through_a_10_nm_film_percent": 31, "width_of_hyperbolic_range_eV": 0.26, "absorption_of_a_small_sphere_in_water_um2_per_um3": {"400 to 700 nm": 14, "700 to 1350 nm": 2.9}, "mean_interband_ε2_from_800_to_2500_nm": 4.2}, "structure": {"origin_choice": 2, "cell": {"a": 4.121, "c": 8.586}, "sites": [["La", "2c", 0.25, 0.25, 0.3603], ["Ru", "2a", 0.75, 0.25, 0], ["As", "2c", 0.25, 0.25, 0.8513], ["O", "2b", 0.75, 0.25, 0.5]], "relaxed_in": "r²SCAN", "starting_structure": "a calculated one from the Alexandria database"}, "ground_state": {"method": "r²SCAN", "program": "dft", "energy_above_hull_meV_per_atom": 0, "magnetic_order": "none"}, "notes_on_the_results": {"notes": ["The free electrons' plasma energy is 2.53 eV (3.1 across c and 0.3 along c). The plasmon is given for light polarised across c, where the crystal conducts best. That polarisation's ε₁ first rises through zero at 0.74 eV, but with an ε₂ of 8.9 that is too damped to count as a plasmon. The lowest zero that is sharp, or has little loss, is the plasmon at 13.07 eV.", "Up to 8 eV, the mean ε₂ of the transitions between bands has local peaks of 22 at 2.0 eV, 13 at 2.9 eV and 7.5 at 5.4 eV. For light polarised across c, the ε₂ of the transitions between bands is already over 1 at 0.3 eV, the lowest energy that is looked at, so no onset is given. A clear window, in which it stays under 1 just above the plasmon, is looked for only where the plasmon lies under 5 eV.", "At 633 nm, depending on the polarisation, it reflects 52% across c and 45% along c, a contrast of 7 points.", "Between 0.5 and 5 eV, a small sphere of it in water absorbs with its most prominent peak at 3.61 eV, where its cross-section for each volume is 38 μm² per μm³ and ε is −0.27 + 5.5i for the polarisation that absorbs most. The sphere's plasmon needs ε₁ near −3.5 and a small ε₂.", "From 0.3 eV, the lowest energy that is looked at, to 0.56 eV the crystal is hyperbolic: ε₁ is negative for one polarisation and positive for another, and in both larger in size than ε₂. The loss matters least at 0.40 eV, where ε is −41 + 15i across c and 9.8 + 0.31i along c. Its upper end is set by the negative ε₁, and just beyond it ε is −9.4 + 9.5i across c.", "The remaining notes are on the crystal's structure and ground state.", "Learned potentials relaxed some other structures of this formula and put them higher, and DFT didn't calculate them, so one may still be lower."]}, "run_times": {"this_property": ["r²SCAN single point with independent-particle optics (8 atoms, 432 k-points, 128 bands, k·p interpolation between the k-points): 95 s on 4 vCPUs (AMD EPYC)."]}}